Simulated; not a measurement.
{"formula": "Ag2SnV3S6", "space_group": "P-62m", "property": "band gap", "method": {"name": "HSE06, without phonons or spin–orbit coupling", "program": "dft", "known_error": "In our tests HSE06 left no gap in two magnets that are measured to have one of about 1 eV or more."}, "notes": ["The calculation keeps the crystal's symmetry, so it could miss a gap that needs orbitals or charges to order, or atoms to pair.", "The remaining notes are on the crystal's structure and ground state.", "Without a U, r²SCAN can turn an insulating sulfide or selenide with moments into a metal, as r²SCAN did GaV₄S₈ in our tests, though most such metals had no gap in HSE06 either."], "caution": "The crystal's structure or ground state is in some doubt; see the notes after the results.", "values": {"band_gap_eV": 0.0, "sizes_of_the_largest_moments_within_atomic_spheres_μB": {"V": 1.15, "Sn": 0.12}}, "structure": {"cell": {"a": 5.503, "c": 8.099}, "sites": [["Ag", "2c", "1/3", "2/3", 0], ["Sn", "1a", 0, 0, 0], ["V", "3g", 0.3393, 0, 0.5], ["S", "2e", 0, 0, 0.3285], ["S", "4h", "1/3", "2/3", 0.3177]], "relaxed_in": "r²SCAN", "starting_structure": "a calculated one, made by putting other elements into a structure from the Materials Project or the Crystallography Open Database and relaxing it with the learned potential PET-OMat"}, "ground_state": {"method": "r²SCAN", "program": "dft", "energy_above_hull_meV_per_atom": 130, "band_gap_eV": 0.0, "band_gap_with_spin_orbit_eV": 0.0, "magnetic_order": "antiferromagnetic"}, "notes_on_the_results": {"notes": ["The remaining notes are on the crystal's structure and ground state.", "DFT often gives a metal weak moments that the real one lacks, so this one's may not be real.", "In its magnetic order, a distortion shifts atoms by up to 0.02 Å, which is averaged out in the structure that is given."]}, "run_times": {"this_property": ["HSE06 single point with band energies, 2 runs (24 atoms, 54 k-points, bands at 11 k-points, spin-polarised): 3.4 to 4.0 min each on 32 vCPUs (AMD EPYC).", "PBEsol+U single point, 3 runs (24 atoms, 8 k-points, spin-polarised): 13 to 19 s each on 4 vCPUs (AMD EPYC), summing to 48 s.", "PBEsol+U search for the lowest filling of the orbitals (24 atoms, 8 k-points, spin-polarised, light settings): 2.1 min on 4 vCPUs (AMD EPYC).", "PBEsol+U single point, 2 runs (24 atoms, 8 k-points, spin-polarised): 33 s to 3.7 min each on 4 vCPUs (AMD EPYC).", "Together these used 4.4 vCPU-hours."]}}